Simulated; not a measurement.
{"formula": "Cu2ZnO4", "space_group": "Fd-3m", "property": "phonon spectrum", "method": {"name": "harmonic phonons by finite displacements in r²SCAN", "program": "The DFT code for the forces and phonopy 4.13 for the interpolation, with our own scripts for the force constants and sums", "known_error": "In our tests of r²SCAN on magnetic insulators, mostly with a U, the highest optical frequency at Γ, without any longitudinal shift, was typically 1% from the measured one and at worst 35% (17 crystals), and the entropy, which lacks the spins' part, up to 22% too low (4)."}, "notes": ["The force constants are from frozen waves at 3 distinct wavevectors, on a superlattice that is at least 11 Å across.", "The sums over the modes are given whether or not the crystal survives to each temperature, and leave out anharmonicity, thermal expansion and the spins' part.", "An instability between the calculated wavevectors could be missed, as could a weak one to a uniform strain.", "The Debye temperature is that of a Debye spectrum with the same mean frequency, and can lie far from the usual one, which rests on the sound waves.", "The dispersion's lines are in the reciprocal axes of the conventional cell, and run from Γ up to the wave that doubles the primitive cell. A point with * is interpolated, which is least sure for the lowest branches, and can make a real mode imaginary. Without the LO–TO splitting, its longitudinal modes may be too low at ζ = 0, and any interpolated point is less sure.", "The remaining notes are on the crystal's structure and ground state.", "A non-collinear magnetic order, of which none was calculated, may be lower.", "r²SCAN can choose the wrong magnetic order, or give one to a crystal that really has none."], "caution": "Some of these results are doubtful; see the notes after them.", "values": {"has_imaginary_modes": false, "highest_frequency_cm-1": 654, "optical_frequencies_at_gamma_cm-1": [166, 166, 166, 172, 172, 172, 175, 175, 175, 260, 260, 310, 310, 310, 350, 350, 350, 370, 370, 374, 445, 445, 445, 449, 449, 449, 452, 452, 452, 502, 502, 561, 561, 561, 579, 579, 579, 650, 654], "frequencies_at_zone_boundary_cm-1": {"L": [93, 93, 124, 124, 161, 166, 175, 175, 184, 225, 228, 228, 237, 237, 252, 295, 295, 348, 370, 370, 382, 414, 422, 422, 425, 425, 442, 442, 471, 471, 478, 478, 485, 501, 554, 554, 562, 562, 576, 595, 636, 636], "X": [121, 121, 131, 131, 166, 166, 173, 173, 221, 221, 232, 232, 236, 236, 252, 252, 313, 313, 376, 376, 408, 408, 424, 424, 441, 441, 446, 446, 461, 461, 493, 493, 496, 496, 537, 537, 560, 560, 593, 593, 618, 618]}, "dispersion_cm-1": {"(ζ, 0, 0)": {"ζ = 0": [0, 0, 0, 166, 166, 166, 172, 172, 172, 175, 175, 175, 260, 260, 310, 310, 310, 350, 350, 350, 370, 370, 374, 445, 445, 445, 449, 449, 449, 452, 452, 452, 502, 502, 561, 561, 561, 579, 579, 579, 650, 654], "ζ = 1/2*": [76, 76, 128, 145, 145, 162, 177, 177, 182, 192, 197, 197, 247, 267, 287, 287, 306, 349, 360, 375, 375, 376, 392, 438, 438, 449, 450, 450, 467, 467, 468, 472, 487, 489, 555, 555, 570, 570, 571, 585, 635, 646], "ζ = 1": [121, 121, 131, 131, 166, 166, 173, 173, 221, 221, 232, 232, 236, 236, 252, 252, 313, 313, 376, 376, 408, 408, 424, 424, 441, 441, 446, 446, 461, 461, 493, 493, 496, 496, 537, 537, 560, 560, 593, 593, 618, 618]}, "(ζ, ζ, 0)": {"ζ = 0": [0, 0, 0, 166, 166, 166, 172, 172, 172, 175, 175, 175, 260, 260, 310, 310, 310, 350, 350, 350, 370, 370, 374, 445, 445, 445, 449, 449, 449, 452, 452, 452, 502, 502, 561, 561, 561, 579, 579, 579, 650, 654], "ζ = 1/2*": [84, 107, 133, 139, 161, 168, 169, 186, 188, 195, 195, 231, 232, 264, 281, 286, 288, 338, 371, 380, 382, 391, 414, 422, 427, 441, 450, 453, 465, 473, 476, 486, 487, 491, 555, 555, 556, 558, 578, 597, 626, 640], "ζ = 1": [121, 121, 131, 131, 166, 166, 173, 173, 221, 221, 232, 232, 236, 236, 252, 252, 313, 313, 376, 376, 408, 408, 424, 424, 441, 441, 446, 446, 461, 461, 493, 493, 496, 496, 537, 537, 560, 560, 593, 593, 618, 618]}, "(ζ, ζ, ζ)": {"ζ = 0": [0, 0, 0, 166, 166, 166, 172, 172, 172, 175, 175, 175, 260, 260, 310, 310, 310, 350, 350, 350, 370, 370, 374, 445, 445, 445, 449, 449, 449, 452, 452, 452, 502, 502, 561, 561, 561, 579, 579, 579, 650, 654], "ζ = 1/4*": [56, 56, 122, 146, 146, 162, 170, 176, 176, 192, 196, 196, 257, 257, 294, 299, 299, 359, 363, 363, 363, 384, 384, 433, 445, 445, 446, 446, 459, 459, 468, 476, 491, 491, 558, 558, 568, 570, 570, 588, 639, 650], "ζ = 1/2": [93, 93, 124, 124, 161, 166, 175, 175, 184, 225, 228, 228, 237, 237, 252, 295, 295, 348, 370, 370, 382, 414, 422, 422, 425, 425, 442, 442, 471, 471, 478, 478, 485, 501, 554, 554, 562, 562, 576, 595, 636, 636]}}, "density_of_states": {"bin_width_cm-1": 40, "percent_of_modes": [0, 1, 3, 6, 13, 7, 7, 5, 2, 8, 8, 14, 8, 7, 7, 4, 1]}, "mean_frequency_cm-1": 365, "mean_frequency_by_element_cm-1": {"Cu": 265, "Zn": 186, "O": 459}, "debye_temperature_of_the_mean_frequency_K": 699, "widest_gap_cm-1": 35, "branch_groups": [{"branches": 34, "range_cm-1": [0, 502], "kinetic_energy_percent": {"O": 48, "Cu": 34, "Zn": 17}}, {"branches": 6, "range_cm-1": [537, 602], "kinetic_energy_percent": {"O": 93}}, {"branches": 2, "range_cm-1": [618, 654], "kinetic_energy_percent": {"O": 98}}], "zero_point_energy_meV_per_atom": 67.8, "vibrational_free_energy_meV_per_atom": {"50 K": 68, "100 K": 67, "200 K": 60, "298 K": 45, "600 K": -34, "1000 K": -195}, "vibrational_entropy_J_per_K_mol_atoms": {"50 K": 0.7, "100 K": 3.3, "200 K": 10.5, "298 K": 17.3, "600 K": 32.3, "1000 K": 44.4}, "isochoric_heat_capacity_J_per_K_mol_atoms": {"50 K": 1.8, "100 K": 6.5, "200 K": 14.6, "298 K": 19.0, "600 K": 23.2, "1000 K": 24.3}, "isochoric_specific_heat_at_298_K_J_per_g_K": 0.518, "mean_on_site_force_constant_N_per_m": {"Cu": 310, "Zn": 165, "O": 212}, "rms_displacement_along_one_axis_at_298_K_Å": {"Cu": 0.06, "Zn": 0.073, "O": 0.07}, "rms_displacement_along_one_axis_at_0_K_Å": {"Cu": 0.035, "Zn": 0.04, "O": 0.051}}, "structure": {"origin_choice": 2, "cell": {"a": 8.268}, "sites": [["Cu", "16c", 0, 0, 0], ["Zn", "8b", 0.375, 0.375, 0.375], ["O", "32e", 0.239, 0.239, 0.239]], "relaxed_in": "r²SCAN", "starting_structure": "a calculated one from the Materials Project"}, "ground_state": {"method": "r²SCAN", "program": "dft", "energy_above_hull_meV_per_atom": 0, "magnetic_order": "ferromagnetic"}, "notes_on_the_results": {"notes": ["No Born charges could be had, so the LO–TO splitting is left out near Γ, and the top of each band of modes may be too low. So may the highest frequency, and any gap between the bands may be too wide or not be real.", "The zone's boundary is listed only where a wave doubles the cell. The softest mode there has 52% of its kinetic energy on Cu, 25% on Zn and 24% on O, and moves the atoms mostly across the wavevector.", "The forces are those of its calculated ferromagnetic order at 0 K.", "The remaining notes are on the crystal's structure and ground state.", "Without a U, the gap in r²SCAN of a compound with moments on an open d shell can be several times too narrow."]}, "run_times": {"this_property": ["r²SCAN single point (14 atoms, 8×8×8 k-mesh, spin-polarised): 13 s on 4 vCPUs (AMD EPYC).", "r²SCAN single point, 14 runs (spin-polarised): from 43 s (14 atoms, 8×8×8 k-mesh) to 2.0 min (28 atoms, 256 k-points) on 16 vCPUs (AMD EPYC), summing to 21 min.", "PBEsol+U single point, 13 runs (14 atoms, spin-polarised): from 3 s (4×4×4 k-mesh, light settings) to 9 s (9×9×9 k-mesh) on 4 vCPUs (AMD EPYC), summing to 81 s.", "PBEsol+U search for the lowest filling of the orbitals, 2 runs (14 atoms, 16 k-points, spin-polarised, light settings): 2 to 20 s each on 4 vCPUs (AMD EPYC).", "PBEsol+U relaxation (14 atoms, 7×7×7 k-mesh, spin-polarised, 5 steps): 8 s on 16 vCPUs (AMD EPYC).", "PBEsol+U single point with band energies, 2 runs (14 atoms, 9×9×9 k-mesh, spin-polarised): 10 s (bands at 68 k-points) and 12 s (bands at 184 k-points) on 16 vCPUs (AMD EPYC).", "PBEsol+U single point with band energies (14 atoms, 9×9×9 k-mesh, bands at 9 k-points, spin-polarised): 9 s on 4 vCPUs (AMD EPYC).", "phonopy, phonon spectrum and thermal properties from given force constants (14 atoms): 2 s on 4 vCPUs (AMD EPYC).", "phonopy, phonon density of states from given force constants (14 atoms): 1 s on 4 vCPUs (Intel Xeon).", "phonopy, phonon dispersion from given force constants (14 atoms): 1 s on 4 vCPUs (Intel Xeon).", "Together these used 5.8 vCPU-hours."]}}